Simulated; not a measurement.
{"formula": "La3Si2", "space_group": "P4/mbm", "property": "barrier to an atom's migration", "of": {"atom": "La", "mechanism": "interstitial", "path": "the easiest that leads in all three directions"}, "method": {"name": "r²SCAN in a supercell, on paths from nudged elastic bands in the learned potential PET-OMat", "program": "The DFT code, with UPET 0.3.1 and ASE 3.30 for the paths", "known_error": ""}, "notes": ["The barrier is the least energy, above the lowest form of one isolated interstitial, at which the hops that were found join into one network in three directions. The energy to make the interstitial, its binding to other defects, and zero-point motion are left out.", "The supercell has 60 atoms and repeats every 11.2 Å, with the crystal's lattice held. The interstitial is neutral, since the crystal is a metal.", "The potential's own figures and the hops' lengths come from structures that the learned potential PET-OMat relaxed and DFT didn't. The potential was trained on PBE.", "PET-OMat takes no spins as input, and learned mostly from parallel ones.", "An element's sites are numbered in the order in which the structure lists them.", "The search follows a limited number of forms and hops, and can miss a lower path.", "Fixed settings of the search for hops, unless a run says otherwise: BFGS relaxes the defect's forms to 0.015 eV/Å or for 150 steps, whichever comes first. Each hop is first relaxed halfway along, in up to 5 of the roomiest ways past the atoms in between. Only hops that may bear on a barrier, and a few more, get a band, by one of those ways. Another way gets one only if its middle lies below that band's top, so a lower way can be missed. A band starts with 5 to 9 images between its ends, and has springs of 1 eV/Å² and the improved tangent. FIRE moves it to 0.3 eV/Å or for 25 steps, and then, with its top image climbing and looser limits for the others, to 0.04 eV/Å or for 80 steps. A band that passes a resting place is split there. A top image that hasn't settled is then moved on its own, by BFGS. A hop is given up if its ends relax to other places, if over 0.12 eV/Å is left on its top image, or if an atom jumps over 2.2 Å between images. In a larger cell BFGS relaxes each form and saddle to 0.01 eV/Å or for 110 steps, with a saddle kept from moving along its unstable mode, or along its band if none is found. It counts as lost there if its fastest atom's distance to one of its 4 nearest neighbours changes by over 0.3 Å. Any band still running 120 minutes into the search is stopped, and so is any relaxation at 180 minutes.", "Fixed settings of the denser bands in PET-OMat: up to 12 hops that still have no saddle, and may decide the easiest path or the barrier that was asked for, get such bands from two starts, and keep the lower. Those have 7 to 35 images between their ends, whatever number the run has set, and springs of 5 eV/Å². FIRE moves them whole for up to 250 steps, and only then do their top images climb, by BFGS. They are given up 220 minutes into the search, and in this potential the search's other two limits on time are 180 minutes longer than usual.", "Fixed settings of DFT's correction of a hop: it takes up to 10 quasi-Newton steps, which start from the potential's force constants and move no atom over 0.2 Å. They end once the next is predicted to change the energy by under 0.02 eV, or 0.06 after the last that is allowed, and that change is added. A saddle whose first forces reach 0.15 eV/Å (rms) is also tested by a step off it, if any step is left."], "caution": "Some of these results are doubtful; see the notes after them.", "values": {"barrier_in_all_three_directions_eV": 0.46, "hops_calculated_in_DFT": [{"between": "form C and form C", "atoms_move_by_Å": [1.77, 1.77], "saddle_above_the_lowest_form_eV": 0.46}, {"between": "form B and form C", "atoms_move_by_Å": [1.22, 1.12], "saddle_above_the_lowest_form_eV": 0.46}], "energy_above_the_lowest_form_eV": {"form A": 0.0, "form C": 0.45}, "by_the_learned_potential_alone": {"barrier_in_all_three_directions_without_size_correction_eV": 0.41, "energies_along_the_limiting_hop_without_size_correction_eV": [0.17, 0.17, 0.18, 0.22, 0.32, 0.4, 0.41]}}, "structure": {"cell": {"a": 7.954, "c": 4.471}, "sites": [["La", "2a", 0, 0, 0], ["La", "4h", 0.1763, 0.6763, 0.5], ["Si", "4g", 0.3915, 0.8915, 0]], "relaxed_in": "r²SCAN", "starting_structure": "a calculated one from the Materials Project"}, "ground_state": {"method": "r²SCAN", "program": "dft", "energy_above_hull_meV_per_atom": 12, "magnetic_order": "ferromagnetic", "kind_of_order_is_decided_in_this_method": false}, "notes_on_the_results": {"notes": ["In PET-OMat the perfect supercell is slightly unstable: relaxed from small random shifts, its atoms end up to 0.20 Å from their sites, and its energy falls by 1.2 meV per atom, or 0.07 eV in all. The hops are those of the distorted supercell, with one of each kind standing for the rest.", "As the potential relaxes it in this supercell, without DFT, the interstitial can rest in several forms. Form A is at (0.08, 0.19, 0.50), with 4 La at 2.81 to 2.93 Å and 2 Si at 2.94 Å. Form B, which is 0.16 eV higher, is a pair of La atoms 2.91 Å apart, in place of one on a site of La2. Form C, which is 0.40 eV higher, is at (0.19, 0.07, 0.16), with 2 La at 2.82 to 2.88 Å and 3 Si at 2.84 to 3.22 Å. Form D, which is 0.47 eV higher, is at (0.00, 0.50, 0.38), with 4 Si at 2.81 to 3.10 Å and 2 La at 2.85 Å.", "The barrier isn't corrected for the strain between the defect and its periodic copies, which is often worth 0.1 eV. The potential's correction, from a cell of 240 atoms (20.8 Å), wasn't applied, since not every form and saddle could be followed into that cell.", "In the potential the limiting hop only rises, with no saddle, so its top is the interstitial at its upper end.", "The supercell's net moment is 4.0 μB with the interstitial at rest, and 4.8 at the saddle. Each was started from one pattern of spins, and other states of the spins or orbitals, which weren't searched, could shift the barrier.", "On the potential's interstitial and saddle, r²SCAN found forces of 0.11 eV/Å (rms). Relaxing them in r²SCAN moved atoms by up to 0.19 Å. That took 2 steps for the interstitial and 2 steps for the saddle.", "Of 22 candidate hops, the potential has a finished band for 14. The search dropped 4 of the 22 beforehand, for lying over about 5 eV halfway or for sliding to another resting place. With no correction for the cell's size, it has the limiting hop's top at 0.41 eV. The lowest hops that this calculation left to the potential are one from form A to form B, in which 2 atoms move together, by 1.22 and 1.02 Å, with its top at 0.16 eV; one from form A to form B, in which 2 atoms move together, by 1.49 and 1.22 Å, at 0.17 eV; one from form A to form A, of 2.29 Å in the ab plane, at 0.17 eV. Those with no finished band include one from form C to form C, of 2.71 Å along ⟨110⟩, whose roughly relaxed middle lies at 0.78 eV.", "The easiest path, which crosses the crystal in the ab plane, takes 0.14 eV, by a calculation that rests partly on structures which only the potential relaxed.", "In the supercell the potential has 0.17 eV for the saddle that limits its own easiest path, and on the same structures, with no atom moved, a second potential, MACE-MPA-0, has −0.22 eV.", "The remaining notes are on the crystal's structure and ground state.", "The magnetic order is undecided, since the lowest states are too close to rank with confidence. DFT often gives a metal weak moments that the real one lacks, so this one's may not be real."]}, "run_times": {"this_property": ["The learned potential PET-OMat, relaxations and nudged elastic bands for an interstitial's hops, then single points of the smaller cell in MACE-MPA-0 (61 atoms, at least 14 paths, minima and saddles relaxed again with 241 atoms): 15 min on 16 vCPUs (AMD EPYC).", "The learned potential PET-OMat, finite-difference Hessian to precondition DFT's steps, 4 runs (61 atoms): 25 to 49 s each on 4 vCPUs, summing to 2.1 min.", "r²SCAN single point, 12 runs (61 atoms, 36 k-points, spin-polarised): 16 to 49 min each on 16 vCPUs (AMD EPYC), summing to 5.6 h.", "Together these used 94 vCPU-hours."]}}